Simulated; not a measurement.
{"formula": "Ni5Pd4", "space_group": "I4/mmm", "property": "orbital make-up of the electronic states", "method": {"name": "r²SCAN, with Löwdin's projections of the states", "program": "our DFT code", "known_error": "In our tests on 61 crystals, our DFT code and VASP agreed within 0.05 eV on a centre and 1 point on a share nine times in ten, but another choice of orbitals often changes a share by 10 to 60% of itself, and typically moves a centre by 0.1 eV, or by 0.3 for an early metal's d and 0.7 for a metal's p."}, "notes": ["Our DFT code projects the states on free atoms' orbitals, made orthogonal by Löwdin's method, and our own script averages over energy, so counts and shares are approximate.", "A shell's centre is the mean energy of the middle 80% of its filled states, over all its element's atoms, and its marks are the means around their 10% and 90% points. Its count includes its share of the bonds, so a formally empty shell has one too.", "Energies are from the Fermi level, and states are counted down to −12 eV. A shell may have gaps between its marks, so its centre is a mean and needn't be a level. Weight in a distant band can pull a mark far out, and the centre too.", "Densities of states are of both spins, and are converged to about 5%, except beside narrow peaks and in dips. Those at the Fermi level are averaged over about 0.1 eV, so beside a steep edge they take in its tail.", "The rest of the states lies in shells that aren't named, such as most elements' outer s, or in no orbital, as between the atoms. Most metals' empty p shells aren't projected on, so their neighbours' counts and shares take in part of that weight.", "The remaining notes are on the crystal's structure and ground state.", "r²SCAN can give a metal moments that are too large, or that the real one lacks, and can choose the wrong order."], "structure": {"cell": {"a": 7.818, "c": 3.725}, "sites": [["Ni", "2a", 0, 0, 0], ["Ni", "8h", 0.3399, 0.3399, 0], ["Pd", "8i", 0.3204, 0, 0]], "relaxed_in": "r²SCAN", "starting_structure": "a calculated one from the Alexandria database"}, "values": {"filled_shells": {"Ni 3d": {"electrons_per_atom": 8.7, "centre_eV": -2.15, "lower_mark_eV": -4.2, "upper_mark_eV": -0.7}, "Pd 4d": {"electrons_per_atom": 9.3, "centre_eV": -3.22, "lower_mark_eV": -5.2, "upper_mark_eV": -1.0}}, "states_at_the_fermi_level_per_eV_per_atom": 1.12, "mean_states_per_eV_per_atom_in_ranges_from_the_fermi_level": {"−1.5 to 0 eV": 1.74, "−0.3 to 0 eV": 1.0, "0 to 0.3 eV": 1.22, "0 to 1.5 eV": 0.61}, "shares_at_the_fermi_level_percent": {"Ni 3d": 71, "Pd 4d": 21, "the rest": 8}, "states_at_the_fermi_level_per_eV_per_atom_of_its_element": {"Ni 3d": 1.45, "Pd 4d": 0.52}}, "ground_state": {"method": "r²SCAN", "program": "our DFT code", "energy_above_hull_meV_per_atom": 31, "magnetic_order": "ferromagnetic"}, "notes_on_the_results": {"notes": ["Within 1.5 eV of the Fermi level the density of states, per eV and atom and averaged over about 0.1 eV, is highest (2.78) at −1.25 eV. It stays above half of that from −2.23 to −0.73 eV. Within 1.5 eV of the Fermi level it is lowest (0.25) at +1.35 eV."]}, "run_times": {"this_property": ["Our DFT code, r²SCAN single point with density of states (9 atoms, 11×11×11 k-mesh, 20×20×20 k-mesh for the density of states, spin-polarised): 1.7 min on 16 vCPUs (Intel Xeon)."]}}